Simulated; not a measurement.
{"formula": "TaCoRuPt", "space_group": "Pmmm", "property": "Mössbauer parameters", "of": {"nucleus": "99Ru"}, "method": {"name": "r²SCAN", "program": "dft", "known_error": "In our tests its isomer shifts missed 11 measured ones by 0.06 mm/s on average, of a range of 1.9."}, "notes": ["The parameters are for atoms at rest. Velocities are for the γ ray of 89.4 keV. The coupling is eQVzz, for the excited level's tabulated quadrupole moment Q of +231 mb (Stone, IAEA, INDC(NDS)-0833, 2021).", "The hyperfine field rests on the calculated magnetic order, leaves out its orbital and dipolar parts, which can be as large, and isn't given as a value. In our tests on two oxides, with parallel spins, it was 0.9 and 2.9 times the measured one.", "The isomer shift is against Ru metal, from the density at the nucleus by a straight line that is fitted to the measured shifts of 11 sites. Four of those are complex ions, which we calculated in salts of our own choice. We haven't compared this nucleus's calculated couplings with measured ones.", "Spin–orbit coupling is left out, which can move the gradients at and beside Ta and Pt. In our tests it moved some heavy elements' by next to nothing, and Bi's in Bi₂Se₃ by over half.", "The gradients are those of the magnetic state, whose order, uneven filling of the orbitals or slight distortion can give a site a gradient or an asymmetry that the structure's symmetry forbids.", "The remaining notes are on the crystal's structure and ground state.", "r²SCAN puts the magnetic metals Cr, Fe and Co too low in energy beside many of their compounds, so one that has been made can seem unstable, most of all where that element is among its competing phases.", "r²SCAN can give a metal moments that are too large, or that the real one lacks, and can choose the wrong order."], "values": {"sites": {"Ru": {"isomer_shift_mm_per_s": -0.13, "quadrupole_coupling_mm_per_s": 0.45, "Vzz_1e21_V_per_m2": 5.86, "asymmetry": 0.68, "Vzz_axis": "along b", "contact_hyperfine_field_T": null}}}, "structure": {"cell": {"a": 3.837, "b": 3.735, "c": 3.961}, "sites": [["Ta", "1a", 0, 0, 0], ["Co", "1d", 0.5, 0, 0.5], ["Ru", "1f", 0.5, 0.5, 0], ["Pt", "1g", 0, 0.5, 0.5]], "relaxed_in": "r²SCAN", "starting_structure": "a calculated one from the Alexandria database"}, "ground_state": {"method": "r²SCAN", "program": "dft", "energy_above_hull_meV_per_atom": 8, "magnetic_order": "antiferromagnetic"}, "notes_on_the_results": {"notes": ["At Ru the calculation gives a contact hyperfine field of zero.", "By Löwdin's projections, Ru's d orbitals hold 7.43 electrons, and dxy + dx²−y² − (dxz + dyz)/2 − dz² is +0.01, with z along the axis of Vzz. These counts move charge from anions to cations, so they compare only between sites with like neighbours, and to about 0.03 electron. A positive imbalance makes Vzz more positive, but uneven p orbitals, which aren't counted, often outweigh it."]}, "run_times": {"this_property": ["r²SCAN single point with electric field gradients, 2 runs (8 atoms, spin-polarised): 49 s (1,620 k-points) and 2.2 min (3,388 k-points) on 16 vCPUs (AMD EPYC).", "r²SCAN single point (8 atoms, 1,872 k-points, spin-polarised): 96 s on 16 vCPUs (AMD EPYC).", "Together these used 74 vCPU-minutes."]}}